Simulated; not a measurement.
{"material": "amorphous SiO₂/largely crystalline HfO₂ with an oxide layer of 50% Ce and 50% Y", "family": "dipole layers between amorphous silica and largely crystalline hafnia", "design": {"dopant": "Y", "codopant": "Ce", "share": 50}, "added_cations_1e14_per_cm2": {"Ce": 3.63, "Y": 3.63}, "method": "Learned potentials made this structure. NEP89 quenched the two films, and PET-MAD relaxed them, and then, with every mass set to 25 u, melted the middle of the stack at 5000 K, held it at 3200 K for 4.5 ps, cooled it to 1400 K in 9 ps and then to 100 K, and relaxed it. r²SCAN at 500 eV (PAW, Γ point, dipole correction) then relaxed it for up to 12 steps, towards 0.12 eV/Å. Atoms tagged 0 stayed where the potentials put them, and those tagged 2 moved as one body. The undoped stacks' and crystalline oxides' values were calculated beforehand in the DFT code, with the same PAW files. A threshold shift is the vacuum step of a blank, which is the same stack with a layer of HfO₂, less this stack's.", "check_against_measurements": "This method missed its check: for six elements, differences between mean shifts were 0.32 V off, where 0.25 was allowed and predicting no change gives 0.44. That supports a large change's direction, and not its size. The other quantities are unchecked. No measured shift was compared for Ce. Measured with Y alone, in other stacks: −0.14 V for 0.1 nm of its oxide, and −0.22 V for 0.7 nm (Zheng et al., IEEE Transactions on Electron Devices, 2022).", "limits": "There is no silicon channel, gate metal or fixed charge, and the layer was put at the interface by hand. The potentials have no explicit long-range electrostatics. PET-MAD's energies favour large dipoles more than r²SCAN's do, so it probably exaggerates differences between layers. The slab's free faces can set its gap. The melt's height is fixed by an assumed volume for each oxide, which the added thickness mostly repeats.", "note": "This is one small glass. Its step scatters from glass to glass by 0.6 to 1.2 V, depending on the layer, so only the mean of many is a prediction. A state's shares are as the DFT code divides it among the atoms, and another division would give other shares.", "zero_of_the_shifts": "The blank only adds HfO₂ to HfO₂, which should shift nothing, yet its vacuum step lies 0.26 ± 0.05 V from that of the stack with no layer, for an unknown cause. So the zero of these shifts is unsure by about that much, and those from the blank were mostly more negative than the measured ones.", "threshold_shift_of_all_cells_V": {"mean": -0.413, "standard_error": 0.062, "cells": 125, "mean_from_the_stack_with_no_layer": -0.145}, "r2SCAN": {"vacuum_step_hafnia_less_silica_eV": -1.631, "slab_gap_eV": 1.842, "highest_filled_state_shares": {"Si": 0.01, "O": 0.94, "Hf": 0.01, "Y": 0.01, "Ce": 0.03}, "lowest_empty_state_shares": {"Si": 0.0, "O": 0.05, "Hf": 0.0, "Y": 0.0, "Ce": 0.95}, "threshold_shift_V": 0.004, "largest_force_left_eV_per_angstrom": 0.239, "dopants": {"Ce": {"effective_coordination_number": 4.43, "oxygen_bond_angstrom": 2.203, "share_of_its_oxygens_on_Si": 0.5, "share_of_its_oxygens_on_Hf": 0.29}, "Y": {"effective_coordination_number": 6.3, "oxygen_bond_angstrom": 2.322, "share_of_its_oxygens_on_Si": 0.33, "share_of_its_oxygens_on_Hf": 0.67}}, "Si_O_Si_bridges": 40, "oxygens_on_one_Si": 16, "O_O_bonds": 0}, "structure_from_the_learned_potentials": {"cell_angstrom": [10.5, 10.5, 29.0], "elements": "Si Si O O Si O O Si O Si Si Si O O O O Si Si O O O O Si O O O O O Si O Si O O O O O Si O Si O Si O O O O O O O O O Si O Si Si Si Si O Si O O O O O Si Si O O O O O O Si O O O O O O Hf O O O O O Hf O O Hf O Hf O O Hf O O O Hf Hf O Hf Hf O O Hf O O O O Hf Hf O Hf Hf Hf O O O O Hf O O O O O O O Hf O Hf Hf O O Hf O O O O Hf Hf Hf O Hf O O O O Y O O Ce O O Ce O O Ce O O O Y Ce O O Y Y O", "tags": "1001111011100101110100101010010110101001110001111110100011100001001110101122122121122222211111211212222112122221212111122211111121222121212111221111111111111111111111", "positions_angstrom": [[7.793, 6.572, 15.437], [10.06, 7.42, 6.137], [2.42, 7.739, 7.275], [3.514, 8.053, 9.648], [3.829, 9.45, 16.909], [0.699, 3.481, 9.273], [6.638, 5.482, 10.007], [6.4, 3.985, 6.683], [5.766, 10.091, 10.389], [2.41, 0.933, 11.923], [8.67, 1.663, 11.863], [7.18, 6.887, 5.831], [9.618, 8.591, 7.189], [4.078, 0.945, 11.889], [2.889, 2.609, 8.2], [0.279, 9.18, 9.402], [10.396, 3.82, 10.611], [8.004, 5.306, 9.176], [6.654, 5.325, 5.741], [9.068, 5.542, 15.59], [2.307, 5.9, 5.48], [6.117, 7.909, 5.1], [5.337, 4.95, 10.814], [0.992, 3.598, 6.674], [4.283, 4.248, 9.79], [8.722, 7.001, 5.271], [0.313, 6.999, 10.752], [6.251, 1.048, 8.247], [8.091, 9.01, 7.554], [5.6, 3.962, 12.063], [3.432, 8.661, 8.126], [1.848, 0.527, 10.46], [4.559, 8.007, 16.815], [0.709, 1.144, 8.121], [9.003, 4.456, 10.105], [4.889, 4.062, 7.253], [9.733, 7.934, 10.038], [2.571, 5.163, 7.954], [4.986, 8.916, 5.725], [2.386, 7.141, 12.062], [1.346, 10.414, 9.029], [8.134, 7.95, 16.334], [0.806, 8.001, 5.233], [0.138, 6.085, 6.898], [6.625, 2.439, 6.102], [6.214, 0.005, 13.004], [7.7, 1.378, 10.542], [0.456, 0.701, 16.37], [0.845, 4.712, 11.589], [8.834, 6.79, 9.147], [3.713, 7.575, 11.194], [2.778, 10.134, 8.118], [0.964, 6.268, 12.011], [1.266, 2.675, 8.008], [3.678, 4.028, 8.32], [6.469, 0.862, 6.622], [4.68, 6.328, 11.333], [5.119, 10.188, 11.872], [7.915, 2.418, 13.112], [7.447, 4.266, 7.883], [7.717, 10.283, 6.566], [4.834, 8.659, 7.331], [3.55, 8.438, 5.038], [6.93, 0.343, 9.562], [1.484, 5.181, 6.728], [7.299, 7.582, 7.316], [2.067, 2.346, 12.618], [7.912, 9.641, 9.02], [9.967, 2.492, 11.397], [5.354, 0.035, 5.698], [4.284, 8.807, 12.09], [2.321, 7.546, 5.661], [5.075, 0.734, 20.194], [2.511, 2.423, 18.259], [3.649, 4.338, 23.91], [6.094, 7.833, 23.958], [10.243, 0.86, 19.898], [6.414, 6.081, 22.146], [7.531, 0.833, 22.426], [4.913, 10.306, 17.826], [3.693, 6.078, 21.95], [0.015, 2.737, 18.14], [2.502, 7.897, 20.274], [8.948, 9.58, 21.949], [7.532, 4.332, 22.432], [8.902, 7.833, 23.907], [3.648, 0.834, 23.901], [2.283, 7.83, 22.428], [6.09, 0.828, 23.951], [1.029, 0.94, 18.34], [5.365, 2.717, 18.612], [0.449, 6.469, 13.528], [9.051, 9.525, 19.846], [5.032, 8.003, 19.739], [8.896, 0.835, 23.902], [7.753, 0.881, 20.328], [1.354, 4.294, 18.504], [10.196, 6.081, 23.535], [2.482, 0.758, 20.206], [2.283, 4.332, 22.432], [4.948, 9.579, 23.53], [6.413, 2.583, 22.144], [1.168, 9.582, 22.148], [0.613, 5.912, 15.541], [8.327, 0.292, 15.483], [6.093, 4.328, 23.962], [10.44, 9.508, 18.23], [8.942, 2.586, 21.95], [4.945, 6.079, 23.538], [2.28, 0.833, 22.43], [3.692, 2.589, 21.951], [9.168, 5.995, 19.832], [7.534, 7.83, 22.431], [3.804, 2.4, 19.802], [1.164, 6.08, 22.141], [0.133, 5.958, 18.222], [10.438, 4.299, 20.094], [7.799, 7.851, 20.273], [9.164, 2.662, 19.811], [8.9, 4.338, 23.908], [3.696, 9.578, 21.945], [1.163, 2.581, 22.14], [5.154, 5.593, 18.469], [6.847, 3.084, 15.587], [2.571, 6.653, 15.034], [10.289, 7.786, 20.006], [1.131, 7.752, 18.508], [1.754, 4.549, 16.49], [10.195, 9.58, 23.537], [3.904, 6.294, 19.829], [0.844, 7.829, 23.958], [0.839, 0.833, 23.959], [4.945, 2.581, 23.536], [2.855, 4.322, 20.126], [0.843, 4.329, 23.958], [7.838, 4.248, 20.272], [3.652, 7.832, 23.9], [3.862, 9.628, 19.856], [10.194, 2.582, 23.534], [9.59, 9.443, 16.273], [10.127, 9.014, 14.416], [6.51, 0.946, 18.71], [6.419, 9.58, 22.138], [8.942, 6.083, 21.949], [3.985, 2.633, 14.78], [3.124, 9.973, 15.58], [6.614, 7.698, 18.116], [2.645, 6.28, 18.262], [7.58, 7.165, 13.942], [8.253, 9.088, 13.18], [0.662, 7.786, 16.417], [1.951, 10.428, 13.11], [1.96, 1.892, 14.711], [7.95, 2.333, 18.114], [2.609, 9.434, 18.115], [5.74, 2.516, 13.632], [7.938, 5.99, 18.316], [7.711, 9.761, 18.304], [6.394, 5.954, 16.081], [3.989, 5.94, 16.377], [8.865, 2.336, 15.541], [8.761, 8.433, 11.227], [9.237, 0.298, 12.473], [1.834, 8.57, 14.22], [6.772, 4.257, 17.727], [0.153, 3.036, 14.744]]}, "structure_after_r2SCAN": {"cell_angstrom": [10.5, 10.5, 29.0], "elements": "Si Si O O Si O O Si O Si Si Si O O O O Si Si O O O O Si O O O O O Si O Si O O O O O Si O Si O Si O O O O O O O O O Si O Si Si Si Si O Si O O O O O Si Si O O O O O O Si O O O O O O Hf O O O O O Hf O O Hf O Hf O O Hf O O O Hf Hf O Hf Hf O O Hf O O O O Hf Hf O Hf Hf Hf O O O O Hf O O O O O O O Hf O Hf Hf O O Hf O O O O Hf Hf Hf O Hf O O O O Y O O Ce O O Ce O O Ce O O O Y Ce O O Y Y O", "tags": "1001111011100101110100101010010110101001110001111110100011100001001110101122122121122222211111211212222112122221212111122211111121222121212111221111111111111111111111", "positions_angstrom": [[7.724, 6.072, 14.853], [10.06, 7.42, 6.137], [2.42, 7.739, 7.275], [3.505, 8.028, 9.625], [3.94, 8.8, 16.441], [0.621, 3.52, 9.191], [6.618, 5.542, 9.93], [6.4, 3.985, 6.683], [5.672, 10.022, 10.33], [2.364, 0.873, 11.919], [8.631, 1.615, 11.791], [7.18, 6.887, 5.831], [9.618, 8.591, 7.189], [4.044, 0.91, 11.889], [2.889, 2.609, 8.2], [0.36, 9.127, 9.323], [10.335, 3.728, 10.554], [8.009, 5.292, 9.162], [6.654, 5.325, 5.741], [9.031, 5.107, 15.011], [2.307, 5.9, 5.48], [6.117, 7.909, 5.1], [5.346, 5.01, 10.762], [0.992, 3.598, 6.674], [4.255, 4.304, 9.787], [8.722, 7.001, 5.271], [0.424, 6.812, 10.486], [6.251, 1.048, 8.247], [8.091, 9.01, 7.554], [5.605, 4.006, 11.983], [3.432, 8.661, 8.126], [1.84, 0.524, 10.435], [4.65, 7.365, 16.285], [0.709, 1.144, 8.121], [8.922, 4.412, 10.169], [4.889, 4.062, 7.253], [9.85, 7.857, 9.92], [2.571, 5.163, 7.954], [4.986, 8.916, 5.725], [2.355, 7.042, 11.966], [1.36, 10.412, 9.0], [8.027, 7.407, 15.82], [0.806, 8.001, 5.233], [0.138, 6.085, 6.898], [6.625, 2.439, 6.102], [6.194, -0.078, 12.91], [7.662, 1.243, 10.53], [0.29, 0.184, 16.001], [0.843, 4.557, 11.525], [8.853, 6.749, 9.088], [3.687, 7.549, 11.155], [2.778, 10.134, 8.118], [0.953, 6.136, 11.83], [1.266, 2.675, 8.008], [3.678, 4.028, 8.32], [6.469, 0.862, 6.622], [4.737, 6.381, 11.344], [5.056, 10.135, 11.829], [7.837, 2.547, 12.866], [7.447, 4.266, 7.883], [7.717, 10.283, 6.566], [4.834, 8.659, 7.331], [3.55, 8.438, 5.038], [6.864, 0.264, 9.534], [1.484, 5.181, 6.728], [7.299, 7.582, 7.316], [2.11, 2.313, 12.606], [7.867, 9.586, 9.024], [9.969, 2.313, 11.227], [5.354, 0.035, 5.698], [4.175, 8.794, 12.075], [2.321, 7.546, 5.661], [5.075, 0.147, 19.686], [2.549, 1.835, 17.675], [3.634, 3.739, 23.402], [6.079, 7.233, 23.449], [10.228, 0.327, 19.474], [6.399, 5.481, 21.637], [7.516, 0.233, 21.917], [5.039, 9.618, 17.376], [3.678, 5.478, 21.441], [0.062, 2.186, 17.729], [2.506, 7.297, 19.786], [8.933, 8.981, 21.44], [7.517, 3.732, 21.923], [8.887, 7.233, 23.398], [3.633, 0.234, 23.392], [2.268, 7.23, 21.919], [6.074, 0.229, 23.442], [1.011, 0.387, 17.928], [5.388, 2.102, 18.118], [0.322, 6.366, 13.282], [9.091, 8.935, 19.39], [5.041, 7.385, 19.263], [8.881, 0.235, 23.394], [7.737, 0.258, 19.827], [1.354, 3.751, 18.04], [10.181, 5.481, 23.026], [2.481, 0.164, 19.664], [2.268, 3.732, 21.923], [4.932, 8.979, 23.021], [6.398, 1.983, 21.635], [1.153, 8.982, 21.639], [0.521, 5.497, 15.197], [8.078, -0.328, 15.216], [6.078, 3.728, 23.453], [10.547, 8.974, 17.89], [8.926, 1.986, 21.441], [4.93, 5.48, 23.029], [2.264, 0.233, 21.922], [3.677, 1.989, 21.443], [9.125, 5.436, 19.309], [7.519, 7.231, 21.923], [3.812, 1.796, 19.272], [1.149, 5.48, 21.632], [0.137, 5.394, 17.602], [10.432, 3.799, 19.588], [7.805, 7.262, 19.763], [9.159, 2.111, 19.32], [8.885, 3.739, 23.399], [3.681, 8.979, 21.437], [1.148, 1.982, 21.632], [5.155, 5.002, 17.945], [6.794, 2.433, 15.284], [2.428, 6.239, 14.733], [10.302, 7.157, 19.512], [1.173, 7.179, 18.046], [1.729, 3.971, 15.997], [10.18, 8.98, 23.028], [3.917, 5.686, 19.314], [0.829, 7.229, 23.449], [0.824, 0.233, 23.45], [4.93, 1.982, 23.028], [2.849, 3.708, 19.621], [0.828, 3.729, 23.449], [7.816, 3.678, 19.769], [3.637, 7.232, 23.391], [3.902, 9.016, 19.367], [10.179, 1.982, 23.026], [9.464, 8.918, 16.042], [9.982, 8.732, 14.119], [6.549, 0.36, 18.203], [6.404, 8.98, 21.629], [8.927, 5.483, 21.44], [4.014, 3.057, 14.704], [3.255, 9.473, 15.188], [6.581, 7.099, 17.591], [2.633, 5.668, 17.782], [7.519, 6.766, 13.402], [8.125, 8.846, 13.039], [0.536, 7.39, 16.022], [1.855, 10.361, 13.054], [1.987, 1.944, 14.695], [7.982, 1.751, 17.652], [2.713, 8.746, 17.626], [5.671, 2.484, 13.45], [7.934, 5.412, 17.774], [7.867, 9.171, 17.775], [6.383, 5.328, 15.466], [3.956, 5.273, 15.775], [8.832, 1.601, 14.914], [8.992, 8.461, 11.134], [9.078, 0.404, 12.761], [1.714, 8.336, 13.998], [6.756, 3.667, 17.2], [0.083, 2.697, 14.473]]}, "run_times": ["melt and quench of 2 cells with the learned potential PET-MAD, 64 runs (166 atoms): 2,122 to 6,489 s each on 4 vCPUs (AMD EPYC, Intel Xeon).", "r²SCAN relaxation, 128 runs (166 atoms): 437 to 18,633 s each on 16 vCPUs (AMD EPYC, Intel Xeon).", "HSE06 single point, 4 runs (166 atoms): 492 to 839 s each on 16 vCPUs (AMD EPYC)."]}